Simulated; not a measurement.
{"formula": "Ti2GeN", "space_group": "P6_3/mmc", "property": "orbital make-up of the electronic states", "method": {"name": "r²SCAN, with Löwdin's projections of the states", "program": "our DFT code", "known_error": "In our tests on 61 crystals, our DFT code and VASP agreed within 0.05 eV on a centre and 1 point on a share nine times in ten, but another choice of orbitals often changes a share by 10 to 60% of itself, and typically moves a centre by 0.1 eV, or by 0.3 for an early metal's d and 0.7 for a metal's p."}, "notes": ["Our DFT code projects the states on free atoms' orbitals, made orthogonal by Löwdin's method, and our own script averages over energy, so counts and shares are approximate.", "A shell's centre is the mean energy of the middle 80% of its filled states, over all its element's atoms, and its marks are the means around their 10% and 90% points. Its count includes its share of the bonds, so a formally empty shell has one too.", "What a shell has below the lowest energy that is counted, as in the 2s bands of N, O and F, is left out, so its count can be short.", "Energies are from the Fermi level, and states are counted down to −12 eV, or −17 for Ge 4s. A shell may have gaps between its marks, so its centre is a mean and needn't be a level. Weight in a distant band can pull a mark far out, and the centre too.", "Densities of states are of both spins, and are converged to about 5%, except beside narrow peaks and in dips. Those at the Fermi level are averaged over about 0.1 eV, so beside a steep edge they take in its tail.", "The rest of the states lies in shells that aren't named, such as most elements' outer s, or in no orbital, as between the atoms. Most metals' empty p shells aren't projected on, so their neighbours' counts and shares take in part of that weight."], "structure": {"cell": {"a": 3.025, "c": 12.86}, "sites": [["Ti", "4f", "1/3", "2/3", 0.5895], ["Ge", "2c", "1/3", "2/3", 0.25], ["N", "2a", 0, 0, 0]], "relaxed_in": "r²SCAN", "starting_structure": "a calculated one from the Alexandria database"}, "values": {"filled_shells": {"Ti 3d": {"electrons_per_atom": 2.8, "centre_eV": -2.91, "lower_mark_eV": -6.5, "upper_mark_eV": -0.4}, "Ge 4s": {"electrons_per_atom": 1.5, "centre_eV": -9.13, "lower_mark_eV": -11.7, "upper_mark_eV": -5.0}, "Ge 4p": {"electrons_per_atom": 2.9, "centre_eV": -3.69, "lower_mark_eV": -8.0, "upper_mark_eV": -1.6}, "N 2p": {"electrons_per_atom": 4.1, "centre_eV": -5.77, "lower_mark_eV": -6.9, "upper_mark_eV": -4.6}}, "states_at_the_fermi_level_per_eV_per_atom": 0.5, "mean_states_per_eV_per_atom_in_ranges_from_the_fermi_level": {"−1.5 to 0 eV": 0.36, "−0.3 to 0 eV": 0.45, "0 to 0.3 eV": 0.6, "0 to 1.5 eV": 0.75}, "shares_at_the_fermi_level_percent": {"Ti 3d": 82, "Ge 4p": 11, "N 2p": 3, "Ge 4s": 2, "the rest": 3}, "states_at_the_fermi_level_per_eV_per_atom_of_its_element": {"Ti 3d": 0.81, "Ge 4s": 0.031, "Ge 4p": 0.21, "N 2p": 0.063}}, "ground_state": {"method": "r²SCAN", "program": "our DFT code", "energy_above_hull_meV_per_atom": 24, "magnetic_order": "none"}, "notes_on_the_results": {"notes": ["Within 1.5 eV of the Fermi level the density of states, per eV and atom and averaged over about 0.1 eV, is highest (1.07) at the upper end of that range. Within 1.5 eV of the Fermi level it is lowest (0.26) at −1.35 eV."]}, "run_times": {"this_property": ["Our DFT code, r²SCAN single point with density of states (8 atoms, 507 k-points, 3,125-point k-mesh for the density of states): 19 s on 4 vCPUs (AMD EPYC)."]}}